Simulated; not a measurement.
{"formula": "Mn4GaAl", "space_group": "P-1", "property": "surface energy and work function", "of": {"face": "(0 1 0)", "terminations": ["Ga, with Mn at 0.66 Å beneath it as cut", "Mn, with Mn at 0.73 Å and Al at 1.40 Å beneath it as cut"]}, "method": {"name": "r²SCAN on a slab", "program": "dft", "known_error": "In our r²SCAN tests on four faces of Fe and Ni, work functions were 0.25 to 1.0 eV too low, and Fe's mean surface energy matched measurement; other magnets' are untested."}, "notes": ["The slab was started in the crystal's magnetic order, and no other was tried at the face.", "The surface stress is rough: in our test on one face of a metal, it went from 0.8 to 1.9 N/m with the mesh and the thickness.", "The moments are sizes, for each element's outermost atoms, however deep those lie. Each is within a sphere whose radius is about 0.4 of its atom's shortest bond, so a change in that bond at the face changes the value by that alone.", "The cut breaks 23.9 Mn–Ga (2.65 to 2.85 Å), 23.9 Mn–Mn (2.63 to 2.88 Å), 9.6 Mn–Al (2.83 Å) and 4.8 Ga–Al (2.76 Å) bonds per nm², for the two new faces together.", "The slab's two sides differ, so its energy and stress are their means, and any pair of numbers is in the order of the terminations.", "The slab is bare and stoichiometric. A learned potential (PET-OMat) chose its cut and starting positions, from which r²SCAN relaxed it, with its middle held. A reconstruction may have been missed, and no other thickness was tried.", "The remaining notes are on the crystal's structure and ground state.", "r²SCAN can give a metal moments that are too large, or that the real one lacks, and can choose the wrong order.", "r²SCAN's large moments on Mn made several metals' volumes over 5% too large in our tests."], "structure": {"cell": {"a": 4.478, "b": 4.829, "c": 4.834, "alpha": 95.97, "beta": 105.21, "gamma": 117.47}, "sites": [["Mn", "2i", 0.1708, 0.8394, 0.5019], ["Mn", "2i", 0.3268, 0.6617, 0.9913], ["Ga", "1a", 0, 0, 0], ["Al", "1h", 0.5, 0.5, 0.5]], "relaxed_in": "r²SCAN", "starting_structure": "a calculated one from the Alexandria database", "slab": {"atoms": 48, "thickness_A": 16.5, "surface_cell": {"a": 4.48, "b": 9.67, "gamma": 74.8}}}, "values": {"mean_surface_energy_J_per_m2": 1.76, "work_function_eV": [4.38, 3.68], "mean_tensile_surface_stress_averaged_over_directions_N_per_m": 1.1, "outer_atoms_move_out_from_slab_middle_A": [{"Ga": -0.13}, {"Mn": -0.07}], "moment_within_spheres_of_topmost_atoms_μB": [{"Mn": 4.06}, {"Mn": 4.08}], "their_moment_within_spheres_in_the_crystal_μB": [{"Mn": 3.57}, {"Mn": 3.57}]}, "ground_state": {"method": "r²SCAN", "program": "dft", "energy_above_hull_meV_per_atom": 33, "magnetic_order": "antiferromagnetic"}, "notes_on_the_results": {"notes": ["Another cut of this face gives 1.81 J/m².", "The remaining notes are on the crystal's structure and ground state.", "The crystal's relaxation began in space group Cmmm with 6 atoms in the primitive cell, and didn't keep that symmetry."]}, "run_times": {"this_property": ["The learned potential PET-OMat, first guess at the structure, which DFT may not use (12 atoms): 10 s on 4 vCPUs (AMD EPYC).", "The learned potential PET-OMat, screening and relaxations of candidate slabs, 5 runs: from 43 s (at most 96 atoms, 1 face) to 3.5 min (at most 96 atoms, 17 faces) on 16 vCPUs, summing to 7.4 min.", "r²SCAN relaxation in a fixed cell, 4 runs (spin-polarised, cell with vacuum): from 2.0 min (36 atoms, 35 k-points, 6 steps) to 4.4 min (96 atoms, 20 k-points, 7 steps) on 16 vCPUs (AMD EPYC), summing to 12 min.", "r²SCAN single point, 8 runs (spin-polarised): from 42 s (12 atoms, 1,365 k-points) to 3.9 min (96 atoms, 42 k-points, cell with vacuum) on 16 vCPUs (AMD EPYC), summing to 16 min.", "Together these used 9.4 vCPU-hours.", "These runs were for 4 cuts of its faces together."]}}